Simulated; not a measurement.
{"formula": "Gd4N2Se3", "space_group": "C2/m", "property": "magnetic ground state among collinear orders", "method": {"name": "r²SCAN", "program": "dft", "known_error": "On compounds whose moments are Gd's in our tests, it told rightly whether a magnet has a net moment or is an antiferromagnet in 74 of 88, and gave a net moment to 14 of the 68 antiferromagnets. Its competing phases and elements may have used any of our builds. Put on one zero, their energies agreed within 0.13 meV per atom in nine of ten, but about one magnetic run in fifty ended in another state."}, "notes": ["The moments are spins alone, and a site's is that within a sphere whose radius is about 0.4 of its atom's shortest bond.", "A label such as Gd1 counts that element's sites, in the structure's order.", "The gap in r²SCAN is typically 20 to 30% too narrow, by our tests."], "caution": "Some of these results are doubtful; see the notes after them.", "structure": {"cell": {"a": 13.446, "b": 3.976, "c": 10.41, "beta": 130.22}, "sites": [["Gd", "4i", 0.2461, 0, 0.3612], ["Gd", "4i", 0.442, 0, 0.1501], ["N", "4i", 0.351, 0, 0.6384], ["Se", "2a", 0, 0, 0], ["Se", "4i", 0.1635, 0, 0.7699]], "relaxed_in": "r²SCAN", "starting_structure": "a calculated one, made by putting other elements into a structure from the Materials Project or the Crystallography Open Database and relaxing it with the learned potential PET-OMat"}, "values": {"magnetic_order": "antiferromagnetic", "kind_of_order_is_decided_in_this_method": true, "net_moment_μB_per_formula_unit": 0.0, "site_moments_μB": {"Gd1": [6.84, -6.84], "Gd2": [6.81, -6.81]}, "list_of_orders": [{"order": "the ground state's order (spins opposed in all of the Gd1–Gd1 pairs at 3.45 Å, all of the Gd1–Gd2 pairs at 3.73 Å, none at 3.99 Å, all of the Gd2–Gd2 pairs at 4.30 Å, all at 5.86 Å, all of the Gd1–Gd2 pairs at 5.92 Å and all of the Gd1–Gd1 pairs at 6.01 Å)", "energy_meV_per_magnetic_atom": -4.7}, {"order": "spins opposed in none of the Gd1–Gd1 pairs at 3.45 Å, all of the Gd1–Gd2 pairs at 3.73 Å, all at 3.99 Å, all of the Gd2–Gd2 pairs at 4.30 Å, all at 5.86 Å, all of the Gd1–Gd2 pairs at 5.92 Å and all of the Gd1–Gd1 pairs at 6.01 Å", "energy_meV_per_magnetic_atom": -4.3}, {"order": "spins opposed in half of the Gd1–Gd1 pairs at 3.45 Å, half of the Gd1–Gd2 pairs at 3.73 Å, none at 3.99 Å, none of the Gd2–Gd2 pairs at 4.30 Å, all at 5.86 Å, all of the Gd1–Gd2 pairs at 5.92 Å and all of the Gd1–Gd1 pairs at 6.01 Å", "energy_meV_per_magnetic_atom": -4.2}, {"order": "parallel spins", "energy_meV_per_magnetic_atom": 0}]}, "ground_state": {"method": "r²SCAN", "program": "dft", "energy_above_hull_meV_per_atom": 0}, "notes_on_the_results": {"notes": ["By their coarse meshes of k-points, the list's energies can be several meV off.", "Spins are opposed in all of the Gd1–Gd1 pairs at 3.45 Å and in all of the Gd1–Gd2 pairs at 3.73 Å. The spins form alternating (001) layers, 1.7 to 2.4 Å apart. The pairs that Se bridges at over 140° are Gd–Se–Gd at 5.86 to 6.01 Å (173 to 180°), all opposed.", "This is the lowest state found from 26 collinear starts. The list's distances and energies, per Gd, are from rougher runs with fewer k-points, on the structure relaxed from parallel spins. With the full k-points, and relaxed only where that promised a gain, this state lies 4.5 meV per Gd below parallel spins. Relaxing this order promised next to no gain, so its structure is the one to which the parallel start relaxed. In rougher runs, whose k-points may differ, another magnetic order lies only 2.5 meV per Gd above the one that is given, and has a gap in r²SCAN that is about 0.4 eV narrower. The list leaves out further states, from −4.1 up."]}}